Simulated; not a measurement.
{"formula": "RhAs2", "space_group": "P2_1/c", "property": "point defect", "of": {"defect": "C on As's site", "site": ["As", "4e", 0.1614, 0.1291, 0.8182]}, "method": {"name": "HSE06 supercell at one k-point, with the atoms held where r²SCAN left them after a search in PBEsol, and corrected for its size", "program": "VASP 6.6.1, with our DFT code for the band gap and the permittivities, and pydefect 0.10.1 for the correction", "known_error": "Only two deep acceptors' levels were checked, which were 0.06 and 0.13 eV deeper than measured."}, "notes": ["Only the nearest neighbours are listed, so longer bonds may be left out."], "caution": "Some of these results are doubtful; see the notes after them.", "values": {"host_band_gap_eV": 0.72, "stable_charges": [0, -1], "further_charges_may_be_stable": true, "transition_levels": [{"charges": "0/-1", "above_valence_band_eV": null, "below_conduction_band_eV": null}]}, "structure": {"cell": {"a": 6.092, "b": 6.106, "c": 6.178, "beta": 114.17}, "sites": [["Rh", "4e", 0.2278, 0.0009, 0.2114], ["As", "4e", 0.1614, 0.1291, 0.8182], ["As", "4e", 0.3434, 0.6274, 0.1311]], "relaxed_in": "r²SCAN", "starting_structure": "a calculated one from the Materials Project"}, "ground_state": {"method": "r²SCAN", "program": "our DFT code", "energy_above_hull_meV_per_atom": 0, "magnetic_order": "none"}, "notes_on_the_results": {"notes": ["Charges from +1 to −1 were calculated, in a supercell of 72 atoms whose images lie 11.3 Å apart. There, at one mean-value k-point, away from Γ, VASP relaxed seven defect structures with PBEsol, and then, with r²SCAN, the best at each charge that the defect held. A relaxation stops, often at its first step in the second functional, once it is predicted to gain under 4 meV more in the first or 8 meV in the second, and that gain is counted. One that runs out of steps may have up to 50 meV left. The size correction (after Kumagai and Oba) uses a static permittivity of 28 to 30 by axis, from our DFT code's perturbation theory with r²SCAN. That functional gives this crystal a direct gap of only 0.54 eV, so the permittivity is a rough one, from a coarse k-mesh that avoids the points of high symmetry. Of two sites it is on the one that is lowest at a charge of −1, by 0.66 eV in PBEsol. Its other charges were started only there, and on another site its levels may differ.", "VASP then ran HSE06 on three of the defect's structures and on the perfect cell, with the atoms held. Those are the states that were stable in r²SCAN or might become so, and the hybrid hasn't tested any other charge. The valence-band top is the perfect cell's highest level, moved by r²SCAN's step from its k-point to the true top, and the gap of 0.7 eV is HSE06's by our DFT code.", "A carrier is widely spread in the hybrid. In so small a cell its exchange with itself and the size correction then make its level too deep, so that isn't settled. In our tests such acceptors came out 0.15 to 0.35 eV deeper than measured.", "A charge of +1 isn't counted, since its last carriers are probably the band's own, which only so small a cell holds near the defect.", "As the Fermi level rises through the gap, the defect's charge seems to go from +1 to 0, then −1. (+1/0) isn't settled, and came out 0.02 eV above the valence-band top and 0.70 eV below the conduction-band bottom. (0/−1) isn't settled, and came out 0.08 eV above the valence-band top and 0.65 eV below the conduction-band bottom.", "Counting from the valence-band top, the study from r²SCAN's energies, in the same gap, has (0/−1) shallow, under 0.01 eV from the valence-band top by a hydrogen-like model.", "At a charge of −1, it has 1 As at 2.14 Å and 3 Rh at 2.18 to 2.26 Å, where As had 3 Rh at 2.43 Å and 1 As at 2.46 Å. At a charge of 0, with one unpaired electron, it has 1 As at 2.11 Å and 3 Rh at 2.19 to 2.28 Å, where As had 3 Rh at 2.43 Å and 1 As at 2.46 Å. At a charge of +1, it has 1 As at 2.07 Å and 3 Rh at 2.17 to 2.28 Å, where As had 3 Rh at 2.43 Å and 1 As at 2.46 Å.", "At a charge of +1 and 0 a carrier has a wide orbital, which in so small a cell gains up to 0.10 eV too much by exchange with itself, so it may be bound that much less.", "The remaining notes are on the crystal's structure and ground state.", "An estimate puts this formula's other structure higher. It rests on a stored DFT result in ABINIT's r²SCAN, shifted by a fit to the scale of our DFT code's r²SCAN. Only the shift depends on a structure that a learned potential relaxed.", "In r²SCAN, a gap as narrow as this crystal's is often half the real one, or less."]}, "run_times": {"this_property": ["Our DFT code, r²SCAN single point (12 atoms, 48 k-points): 6 s on 4 vCPUs (AMD EPYC).", "Our DFT code, HSE06 single point with band energies (12 atoms, 72 k-points, bands at 7 k-points): 2.9 min on 16 vCPUs (AMD EPYC).", "Our DFT code, r²SCAN single point with band energies (12 atoms, 96 k-points, bands at 4 k-points): 9 s on 4 vCPUs (AMD EPYC).", "Our DFT code, r²SCAN DFPT permittivity and Born charges with their ground state (12 atoms, 40 k-points): 3.3 min on 16 vCPUs (AMD EPYC).", "Our DFT code, r²SCAN DFPT Γ-point phonons with their ground state (12 atoms, 40 k-points): 11 min on 16 vCPUs (AMD EPYC).", "pydefect, finite-size charge corrections, 9 runs: 2 to 4 s each on 4 vCPUs (AMD EPYC), summing to 26 s.", "Its runs, timed or not, include those on the perfect crystal, and the semilocal search for the defect's structures."]}}